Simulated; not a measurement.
{"formula": "Sr2SnSe3", "space_group": "Immm", "property": "lattice thermal conductivity", "of": {"temperature_K": 300}, "method": {"name": "harmonic phonons by finite displacements in r²SCAN+rVV10", "program": "Our DFT code for the forces and phonopy 4.13 for the interpolation, with our own scripts for the force constants and sums", "known_error": "In our tests of r²SCAN, 11 of 136 crystals with a measured structure had an imaginary mode, and in 7 crystals whose lowest mode was at 20i to 73i cm⁻¹, VASP's lay within 9 cm⁻¹ of it."}, "notes": ["The values leave out spin–orbit coupling.", "The remaining notes are on the crystal's structure and ground state.", "The gap in r²SCAN+rVV10 is typically 20 to 30% too narrow, by our tests."], "caution": "Some of these results are doubtful; see the notes after them.", "structure": {"cell": {"a": 4.367, "b": 6.161, "c": 13.13}, "sites": [["Sr", "4i", 0, 0, 0.3341], ["Sn", "2a", 0, 0, 0], ["Se", "2d", 0.5, 0, 0.5], ["Se", "4j", 0.5, 0, 0.1638]], "relaxed_in": "r²SCAN+rVV10", "starting_structure": "a calculated one from the Alexandria database"}, "values": {"conductivity_W_per_m_K": null}, "ground_state": {"method": "r²SCAN+rVV10", "program": "our DFT code", "energy_above_hull_meV_per_atom": 38, "magnetic_order": "none"}, "notes_on_the_results": {"notes": ["No conductivity was calculated, since the Boltzmann equation needs every phonon to be real.", "There are imaginary modes at 3 of the 5 wavevectors that were calculated. The lowest calculated mode is 77i cm⁻¹ at Γ. It has 65% of its kinetic energy on Se and 35% on Sn, and moves the atoms mostly along b. Se moves furthest. So the crystal would distort at 0 K, unless zero-point motion prevents it. Heat can make such a structure stable, which harmonic phonons can't show."]}, "run_times": {"this_property": ["Our DFT code, r²SCAN+rVV10 single point, 9 runs (6 atoms, 128 k-points): 12 to 23 s each on 4 vCPUs (AMD EPYC), summing to 3.1 min.", "Our DFT code, r²SCAN+rVV10 single point, 23 runs (12 atoms, 64 k-points): 8 to 14 s each on 16 vCPUs (AMD EPYC), summing to 4.8 min.", "Our DFT code, r²SCAN DFPT permittivity and Born charges with their ground state (6 atoms, 72 k-points, 243-point k-mesh for the density and further k-points of its own for the field's response): 3.2 min on 4 vCPUs (AMD EPYC).", "phonopy, phonon spectrum and thermal properties from given force constants (6 atoms): 2 s on 4 vCPUs (AMD EPYC).", "phonopy, phonon density of states from given force constants (6 atoms): 2 s on 4 vCPUs (AMD EPYC).", "Together these used 1.7 vCPU-hours."]}}